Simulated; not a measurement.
{"step": "CH2CNH* → CHCNH* + H*", "face": "Rh(111)", "about": "Part of a network of reactions for the thermal atomic layer deposition of Rh on itself. The slab was cut from the crystal at rev-vdW-DF2's lattice (a = 3.811 Å), and is 6.6 Å thick, with its lowest 50% of atoms held. In rev-vdW-DF2's tests of this slab with Cl, CO and an adatom, a finer k-mesh than the energies' moved an energy of adsorption by up to 0.01 eV (0.6%), a wider cell (where the site was the same) by 0.04 eV (2.1%), and more held layers by 0.06 eV (3.0%), where the percentages are of those energies' mean size. The clean slab has no moment in rev-vdW-DF2, but r²SCAN+rVV10 has a magnetic state that is 3 meV an atom lower, which isn't used.", "method": "Plane-wave PAW DFT in our DFT code. rev-vdW-DF2 made the structures and vibrations, from starts that learned potentials proposed, and r²SCAN+rVV10, optB88-vdW and RPBE are single points on those structures. optB88-vdW is close kin to rev-vdW-DF2, so their agreement shows little, and RPBE has no dispersion, so it binds large fragments too weakly. A star marks what is adsorbed. Each fragment is alone in its cell on a clean face, where a film that grows is crowded and rough. Energies are electronic, with no zero-point energy unless they say so. The slab is Rh64, with its lowest 32 atoms held, in a cell of 1.01 nm² by 22.5 Å, with a dipole correction. Its k-mesh is 2×2 shifted for structures and 3×3 shifted for energies, which are extrapolated from a Gaussian smearing of 0.2 eV. Each energy had a search for lower electronic states. rev-vdW-DF2's also tested for a magnet, and the other methods have spin only where it found one. Wavenumbers are with the slab held still, so by the reduced mass the stretch of a bond to one of its atoms is too low, by up to about half where that atom is much the lighter. Reactants and products are each at their lowest found, and apart, from runs that aren't among those timed here. Free molecules and solids were relaxed in rev-vdW-DF2 too, in cells and meshes of their own, and each method has one cutoff for them and the slab. Atoms count as bonded within 1.22 times the sum of their covalent radii plus 0.1 Å, and hollows of different stacking aren't told apart.", "search": "The learned potential PET-MAD began 18 scans and 40 guesses with the bonds half made, and refined the lowest, which it also tried at 24 other places. Another learned potential climbed from 32 copies of the lowest tops. DFT tried 2 of the lowest paths, and a lower one may exist. Moves between sites and conformers are taken to be faster than the step. One calculator jumped between all these structures, which is the likely cause of any warning on its trajectory's energy.", "known_errors": ["Against 15 barriers of small molecules on Ru, Rh, Ir and NiAl, derived from measurements (three are those of functionals that match molecular beams, one of them RPBE), the mean absolute error was 0.41 eV (46% of the mean size) in rev-vdW-DF2, 0.50 (55%) in r²SCAN+rVV10, 0.35 (39%) in optB88-vdW and 0.16 (18%) in RPBE. On average rev-vdW-DF2 put the 7 from the gas 0.56 eV (77%) too low, the 5 splittings on the surface 0.29 eV (31%) too low and the 3 recombinations 0.28 eV (22%) too high. In rev-vdW-DF2, 29 differences between them of over 0.2 eV (0.87 on average) were 58% off, and 86% had the right sign. So rev-vdW-DF2 missed our pass mark (0.2 eV and 25%, with differences under 50% off and 85% right in sign). RPBE met it. Trends between faces are barely tested. No measured case had a halogen, a precursor or a large ligand, or was on Mo or a silicide.", "A random 162 steps were searched again on PET-MAD alone, about three times as hard and from another seed. In rev-vdW-DF2 its top was over 0.1 eV lower (about 14% of a typical barrier) in 24, and that much higher in 11. Only 10 of the lower ones were converged saddles that lead to the products, and those were at most 0.5 eV lower.", "As a test of the program alone, VASP made r²SCAN+rVV10 single points on the same structures for 1099 steps of smaller fragments without spin. Its barriers differed from our DFT code's by a mean 0.004 eV (0.6% of their mean size), and by at most 0.03."], "outcome": "The top is a saddle that was converged on DFT's forces, with a negative curvature along its mode. DFT relaxations from its two sides gave the structures before and after it. Those could stop at 0.05 eV/Å, so either may be a shelf and no true minimum.", "top_above_the_reactants_eV": {"rev-vdW-DF2": 0.72, "r²SCAN+rVV10": 0.72, "optB88-vdW": 0.79, "RPBE": 0.74, "range": "0.07 eV, 9% of their mean size (0.07 eV without RPBE)"}, "top_above_the_free_molecule_eV": {"rev-vdW-DF2": -1.66, "r²SCAN+rVV10": -1.98, "optB88-vdW": -1.48, "RPBE": -0.51, "range": "1.47 eV, 104% of their mean size (0.50 eV without RPBE)", "signs": "agree"}, "reaction_energy_eV": {"rev-vdW-DF2": 0.16, "r²SCAN+rVV10": 0.12, "optB88-vdW": 0.22, "RPBE": 0.17, "range": "0.10 eV, 60% of their mean size (0.10 eV without RPBE)", "signs": "agree"}, "rates": {"about": "By transition-state theory, at kT/h over the highest in free energy of the top and the two sides, with no tunnelling, diffusion or count of equivalent paths. Where two fragments meet, a constant is per site, and is to be multiplied by both coverages. The adsorbate's atoms vibrate harmonically on a rigid slab, with imaginary modes and those under 50 cm⁻¹ raised to that, which understates the entropy of what is loosely bound.", "°C": [200, 300, 400], "forward": {"rev-vdW-DF2_zero_point_change_to_the_top_eV": -0.16, "rev-vdW-DF2_prefactor_over_the_top_at_300_°C_per_s": "1.2e+13", "log10_rate_constant_per_s": {"rev-vdW-DF2": [7.0, 8.1, 8.9], "r²SCAN+rVV10": [7.0, 8.1, 8.9], "optB88-vdW": [6.3, 7.5, 8.4], "RPBE": [6.8, 8.0, 8.8], "range": [0.7, 0.6, 0.5], "range_without_RPBE": [0.7, 0.6, 0.5]}}, "backward": {"rev-vdW-DF2_zero_point_change_to_the_top_eV": 0.01, "rev-vdW-DF2_prefactor_over_the_top_at_300_°C_per_s": "8.7e+12", "log10_rate_constant_per_s": {"rev-vdW-DF2": [6.8, 7.9, 8.7], "r²SCAN+rVV10": [6.4, 7.6, 8.4], "optB88-vdW": [6.8, 7.9, 8.7], "RPBE": [6.8, 7.9, 8.7], "range": [0.4, 0.3, 0.3], "range_without_RPBE": [0.4, 0.3, 0.3]}}, "from_the_gas": {"about": "Of an ideal gas that is trapped at every collision, and then either leaves or takes this step, on 15 sites a nm².", "collisions_per_site_and_s_at_10_Pa": [13000.0, 11000.0, 11000.0], "log10_chance_per_collision": {"rev-vdW-DF2": [0.0, 0.0, 0.0], "r²SCAN+rVV10": [0.0, 0.0, 0.0], "optB88-vdW": [0.0, 0.0, 0.0], "RPBE": [0.0, -0.3, -0.8], "range": [0.0, 0.3, 0.8], "range_without_RPBE": [0.0, 0.0, 0.0]}}}, "in_rev-vdW-DF2": {"apart": {"CH2CNH*": "C to 1 Rh; C to 2 Rh; N to 2 Rh", "CHCNH*": "C to 2 Rh (×2); N to 1 Rh", "H*": "H to 3 Rh"}, "along_the_path": {"before": {"eV_against_the_top_on_the_structures_mesh": -0.51, "parting_C1–H2_Å": 1.1, "bonded": "C to 1 Rh; C to 2 Rh; N to 1 Rh"}, "top": {"eV_against_the_top_on_the_structures_mesh": 0.0, "parting_C1–H2_Å": 1.59, "bonded": "C to 2 Rh (×2); H to 1 Rh; N to 1 Rh"}, "after": {"eV_against_the_top_on_the_structures_mesh": -0.6, "parting_C1–H2_Å": 3.04, "bonded": "C to 2 Rh (×2); H to 3 Rh; N to 1 Rh"}}, "at_the_top": {"bonds_to_the_slab_Å": {"C1–Rh(s)": [2.09, 2.13], "H2–Rh(s)": [1.61], "C4–Rh(s)": [1.99, 2.19], "N5–Rh(s)": [2.06]}, "own_bonds_Å": {"C1–H3": 1.1, "C1–C4": 1.43, "C4–N5": 1.34, "N5–H6": 1.03}, "bader_charge_e": -0.39, "bader_charges_e": {"C1": -0.19, "H2": 0.02, "H3": 0.08, "C4": 0.34, "N5": -1.02, "H6": 0.38}, "work_function_eV": {"clean": 5.43, "with_it": 4.86}, "d_band_centre_of_the_bonded_atoms_when_clean_eV": -1.77, "largest_move_of_a_slab_atom_Å": 0.23, "wavenumbers_cm-1": "825i 163 239 293 353 396 459 507 553 621 822 980 1062 1150 1351 1883 3017 3320", "structure_Å": "C1 0.00 0.00 1.73; H2 0.91 -1.30 1.80; H3 -0.62 -0.23 2.61; C4 0.71 1.23 1.56; N5 0.60 2.48 2.01; H6 -0.10 2.68 2.74; Rh(s) -0.84 0.98 0.03; Rh(s) 0.57 -1.32 0.23; Rh(s) 1.97 1.01 0.03; Rh(s) 0.58 3.39 0.16"}}, "notes": ["No barrier was sought between the gas and its adsorbed state."], "run_times": ["a search for a fragment's poses with the learned potential PET-MAD (70 atoms): 360 s on 16 vCPUs (AMD EPYC).", "a search for a step's saddles with the learned potential PET-MAD (70 atoms): 617 s on 16 vCPUs (AMD EPYC).", "rev-vdW-DF2 search for a saddle and its ends in our DFT code, with the learned potential PET-MAD choosing the steps (70 atoms): 673 s on 16 vCPUs (AMD EPYC).", "rev-vdW-DF2 relaxation of a slab in our DFT code (64 atoms): 27 s on 16 vCPUs (AMD EPYC).", "rev-vdW-DF2 single point on a slab in our DFT code, with a search for lower electronic states, 3 runs (64 to 70 atoms): 21 to 396 s each on 16 vCPUs (AMD EPYC).", "r²SCAN+rVV10 single point on a slab in our DFT code, with a search for lower electronic states, 2 runs (64 to 70 atoms): 103 to 192 s each on 16 vCPUs (AMD EPYC).", "optB88-vdW single point on a slab in our DFT code, with a search for lower electronic states, 2 runs (64 to 70 atoms): 43 to 77 s each on 16 vCPUs (AMD EPYC).", "RPBE single point on a slab in our DFT code, with a search for lower electronic states, 2 runs (64 to 70 atoms): 26 to 46 s each on 16 vCPUs (AMD EPYC).", "searches for saddles and their ends with a learned potential, and not DFT (70 atoms): 19 s on one shared H100.", "rev-vdW-DF2 force constants of an adsorbate by finite differences in our DFT code (70 atoms): 680 s on 16 vCPUs (AMD EPYC)."]}